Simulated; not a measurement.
{"series": "Core levels after adsorption of compounds of Ti on bare Mo(110)", "what_changes": "the ligands", "about": "These values are gathered from the members' own records, and the series may have further members that aren't given here. A pair of members is compared in the methods that have both. The methods disagree on it if two put it in opposite orders, each by more than any stated margin, and it's otherwise too close to tell if one is within that margin. Signs are counted likewise. A percentage is null where the mean size is within the margin. Agreement between methods doesn't show that they're right.", "quantities": [{"quantity": "Ti 2p3/2 binding energy from the Fermi level, in eV", "methods_and_checks": ["Plane-wave PAW DFT in VASP 6.6.1, as the difference of total energies with and without a core hole, corrected on a surface for the hole's periodic images. Each functional takes the same structure, which r²SCAN+rVV10 in our DFT code relaxed, mostly from a learned potential's proposal. Each element's binding energies are tied to one measured line, so the functionals' agreement on their size shows little, and it's their changes between members that test them. The runs have a frozen core, and on our test molecules r²SCAN's 2p shifts of Al, Si, P and S were on average 6 to 7% larger than all-electron PySCF's, by up to 0.6 eV, and some metals' were off by as large a share or more. A small shift whose initial- and final-state parts nearly cancel can be off by a larger one. A member with unlike atoms of an element gives the sort that its note names. Unless the quantity names an element, that atom can be of another element from one member to the next, as the one that binds comes first. Outside metals each face has its own zero, its vacuum level, so a change of binding energy between faces includes that of their potentials, and spectra wouldn't show it as it stands. Members can differ in their site and coverage, and their own records have the known errors."], "members": [{"member": "TiF4", "note": "2p3/2 of Ti in TiF4, bonded to 4 F, and to Mo of the surface; its own record has a doubt; its sort is unchecked against measurements. The runs have no spin, and for such a Ti cases with and without spin compare poorly.", "RPBE": 455.39, "PBEsol": 455.38}, {"member": "TiCl4", "note": "2p3/2 of Ti in TiCl4, bonded to 4 Cl, and to 2 Mo of the surface; its own record has a doubt; its sort is unchecked against measurements. The runs have no spin, and for such a Ti cases with and without spin compare poorly.", "RPBE": 454.16, "PBEsol": 454.17}, {"member": "TiBr4", "note": "2p3/2 of Ti in TiBr4, bonded to 4 Br, and to 4 Mo of the surface; its own record has a doubt; its sort is unchecked against measurements. The runs have no spin, and for such a Ti cases with and without spin compare poorly.", "RPBE": 453.94, "PBEsol": 453.96}, {"member": "TiI4", "note": "The runs have no spin, and for such a Ti cases with and without spin compare poorly.", "RPBE": 453.88, "PBEsol": 453.89}, {"member": "Ti(OMe)4", "note": "2p3/2 of Ti in Ti(OMe)4, bonded to 4 O, and to 2 Mo of the surface; its own record has a doubt; its sort is unchecked against measurements. The runs have no spin, and for such a Ti cases with and without spin compare poorly.", "RPBE": 454.57, "PBEsol": 454.56}, {"member": "Ti(NMe2)4", "note": "2p3/2 of Ti in Ti(NMe2)4, bonded to 4 N, and to Mo of the surface; its own record has a doubt; its sort is unchecked against measurements. The runs have no spin, and for such a Ti cases with and without spin compare poorly.", "RPBE": 454.76, "PBEsol": 454.73}, {"member": "Ti(OiPr)4", "note": "2p3/2 of Ti in Ti(OiPr)4, bonded to 4 O; its own record has a doubt; its sort is unchecked against measurements. The runs have no spin, and for such a Ti cases with and without spin compare poorly.", "RPBE": 455.42, "PBEsol": 455.4}]}, {"quantity": "shift of the named atom's line from the free molecule's, in eV", "methods_and_checks": ["Plane-wave PAW DFT in VASP 6.6.1, as the difference of total energies with and without a core hole, corrected on a surface for the hole's periodic images. Each functional takes the same structure, which r²SCAN+rVV10 in our DFT code relaxed, mostly from a learned potential's proposal. Each element's binding energies are tied to one measured line, so the functionals' agreement on their size shows little, and it's their changes between members that test them. The runs have a frozen core, and on our test molecules r²SCAN's 2p shifts of Al, Si, P and S were on average 6 to 7% larger than all-electron PySCF's, by up to 0.6 eV, and some metals' were off by as large a share or more. A small shift whose initial- and final-state parts nearly cancel can be off by a larger one. A member with unlike atoms of an element gives the sort that its note names. Unless the quantity names an element, that atom can be of another element from one member to the next, as the one that binds comes first. Outside metals each face has its own zero, its vacuum level, so a change of binding energy between faces includes that of their potentials, and spectra wouldn't show it as it stands. Members can differ in their site and coverage, and their own records have the known errors."], "members": [{"member": "TiF4", "note": "2p3/2 of Ti in TiF4, bonded to 4 F, and to Mo of the surface; counted from free TiF4's Ti bonded to 4 F; its own record has a doubt; its sort is unchecked against measurements. The runs have no spin, and for such a Ti cases with and without spin compare poorly.", "RPBE": -7.08, "PBEsol": -6.82}, {"member": "TiCl4", "note": "2p3/2 of Ti in TiCl4, bonded to 4 Cl, and to 2 Mo of the surface; counted from free TiCl4's Ti bonded to 4 Cl; its own record has a doubt; its sort is unchecked against measurements. The runs have no spin, and for such a Ti cases with and without spin compare poorly.", "RPBE": -5.99, "PBEsol": -5.65}, {"member": "TiBr4", "note": "2p3/2 of Ti in TiBr4, bonded to 4 Br, and to 4 Mo of the surface; counted from free TiBr4's Ti bonded to 4 Br; its own record has a doubt; its sort is unchecked against measurements. The runs have no spin, and for such a Ti cases with and without spin compare poorly.", "RPBE": -5.36, "PBEsol": -5.06}, {"member": "TiI4", "note": "The runs have no spin, and for such a Ti cases with and without spin compare poorly.", "RPBE": -4.45, "PBEsol": -4.18}, {"member": "Ti(OMe)4", "note": "2p3/2 of Ti in Ti(OMe)4, bonded to 4 O, and to 2 Mo of the surface; counted from free Ti(OMe)4's Ti bonded to 4 O; its own record has a doubt; its sort is unchecked against measurements. The runs have no spin, and for such a Ti cases with and without spin compare poorly.", "RPBE": -3.35, "PBEsol": -3.01}, {"member": "Ti(NMe2)4", "note": "2p3/2 of Ti in Ti(NMe2)4, bonded to 4 N, and to Mo of the surface; counted from free Ti(NMe2)4's Ti bonded to 4 N; its own record has a doubt; its sort is unchecked against measurements. The runs have no spin, and for such a Ti cases with and without spin compare poorly.", "RPBE": -1.19, "PBEsol": -0.83}, {"member": "Ti(OiPr)4", "note": "2p3/2 of Ti in Ti(OiPr)4, bonded to 4 O; counted from free Ti(OiPr)4's Ti bonded to 4 O; its own record has a doubt; its sort is unchecked against measurements. The runs have no spin, and for such a Ti cases with and without spin compare poorly.", "RPBE": -2.13, "PBEsol": -1.84}]}, {"quantity": "shift from the substrate's own line, of a surface atom that the species has changed, in eV", "methods_and_checks": ["Plane-wave PAW DFT in VASP 6.6.1, as the difference of total energies with and without a core hole, corrected on a surface for the hole's periodic images. Each functional takes the same structure, which r²SCAN+rVV10 in our DFT code relaxed, mostly from a learned potential's proposal. Each element's binding energies are tied to one measured line, so the functionals' agreement on their size shows little, and it's their changes between members that test them. The runs have a frozen core, and on our test molecules r²SCAN's 2p shifts of Al, Si, P and S were on average 6 to 7% larger than all-electron PySCF's, by up to 0.6 eV, and some metals' were off by as large a share or more. A small shift whose initial- and final-state parts nearly cancel can be off by a larger one. A member with unlike atoms of an element gives the sort that its note names. Unless the quantity names an element, that atom can be of another element from one member to the next, as the one that binds comes first. Outside metals each face has its own zero, its vacuum level, so a change of binding energy between faces includes that of their potentials, and spectra wouldn't show it as it stands. Members can differ in their site and coverage, and their own records have the known errors."], "members": [{"member": "TiF4", "note": "3d5/2 of surface Mo bonded to 10 Mo, and to F of the species; its sort is unchecked against measurements", "r²SCAN": 0.14, "RPBE": 0.1, "PBEsol": 0.11}, {"member": "TiCl4", "note": "3d5/2 of surface Mo bonded to 10 Mo, and to Cl and Ti of the species; its own record has a doubt; its sort is unchecked against measurements", "r²SCAN": -0.37, "RPBE": -0.35, "PBEsol": -0.35}, {"member": "TiBr4", "note": "3d5/2 of surface Mo bonded to 10 Mo, and to Ti and Br of the species; the mean of 2 at -0.44 and 2 at -0.09 in r²SCAN; its own record has a doubt; its sort is unchecked against measurements", "r²SCAN": -0.26, "RPBE": -0.26, "PBEsol": -0.26}, {"member": "TiI4", "note": "3d5/2 of surface Mo bonded to 10 Mo, and to Ti and I of the species; the mean of 2 at -0.41 and 2 at -0.11 in r²SCAN; its own record has a doubt; its sort is unchecked against measurements", "r²SCAN": -0.26, "RPBE": -0.26, "PBEsol": -0.25}, {"member": "Ti(OMe)4", "note": "3d5/2 of surface Mo bonded to 10 Mo, and to O of the species; its sort is unchecked against measurements", "r²SCAN": 0.07, "RPBE": 0.03, "PBEsol": 0.05}, {"member": "Ti(NMe2)4", "note": "3d5/2 of surface Mo bonded to 10 Mo, and to N and Ti of the species; its sort is unchecked against measurements", "r²SCAN": -0.16, "RPBE": -0.18, "PBEsol": -0.18}, {"member": "Ti(OiPr)4", "note": "3d5/2 of surface Mo bonded to 10 Mo, and to O of the species; its sort is unchecked against measurements", "r²SCAN": -0.12, "RPBE": -0.13, "PBEsol": -0.11}], "agreement": {"margin": 0.1, "all methods": {"on_each_member's_sign": {"agree": 5, "disagree": 0, "too_close_to_tell": 2}, "on_each_pair's_order": {"agree": 14, "disagree": 0, "too_close_to_tell": 7}}, "RPBE against r²SCAN": {"on_each_member's_sign": {"agree": 5, "disagree": 0, "too_close_to_tell": 2}, "on_each_pair's_order": {"agree": 14, "disagree": 0, "too_close_to_tell": 7}, "mean_difference": -0.0129, "mean_absolute_difference_as_percent_of_the_mean_size": 9.4, "mean_absolute_difference_in_changes_between_members_as_percent_of_their_mean_size": 12.0}, "PBEsol against r²SCAN": {"on_each_member's_sign": {"agree": 6, "disagree": 0, "too_close_to_tell": 1}, "on_each_pair's_order": {"agree": 14, "disagree": 0, "too_close_to_tell": 7}, "mean_difference": -0.00429, "mean_absolute_difference_as_percent_of_the_mean_size": 8.0, "mean_absolute_difference_in_changes_between_members_as_percent_of_their_mean_size": 10.3}}}, {"quantity": "O 1s binding energy from the Fermi level, in eV", "methods_and_checks": ["Plane-wave PAW DFT in VASP 6.6.1, as the difference of total energies with and without a core hole, corrected on a surface for the hole's periodic images. Each functional takes the same structure, which r²SCAN+rVV10 in our DFT code relaxed, mostly from a learned potential's proposal. Each element's binding energies are tied to one measured line, so the functionals' agreement on their size shows little, and it's their changes between members that test them. The runs have a frozen core, and on our test molecules r²SCAN's 2p shifts of Al, Si, P and S were on average 6 to 7% larger than all-electron PySCF's, by up to 0.6 eV, and some metals' were off by as large a share or more. A small shift whose initial- and final-state parts nearly cancel can be off by a larger one. A member with unlike atoms of an element gives the sort that its note names. Unless the quantity names an element, that atom can be of another element from one member to the next, as the one that binds comes first. Outside metals each face has its own zero, its vacuum level, so a change of binding energy between faces includes that of their potentials, and spectra wouldn't show it as it stands. Members can differ in their site and coverage, and their own records have the known errors."], "members": [{"member": "Ti(OMe)4", "note": "1s of O in Ti(OMe)4, bonded to C and Ti, and to Mo of the surface; its sort is unchecked against measurements", "r²SCAN": 531.55, "RPBE": 531.51, "PBEsol": 531.67}, {"member": "Ti(OiPr)4", "note": "1s of O in Ti(OiPr)4, bonded to C and Ti, and to 2 Mo of the surface; its sort is unchecked against measurements", "r²SCAN": 532.03, "RPBE": 531.99, "PBEsol": 532.17}], "agreement": {"margin": 0.1, "all methods": {"on_each_member's_sign": {"agree": 2, "disagree": 0}, "on_each_pair's_order": {"agree": 1, "disagree": 0}}, "RPBE against r²SCAN": {"on_each_member's_sign": {"agree": 2, "disagree": 0}, "on_each_pair's_order": {"agree": 1, "disagree": 0}, "mean_difference": -0.04, "mean_absolute_difference_as_percent_of_the_mean_size": 0.0, "mean_absolute_difference_in_changes_between_members_as_percent_of_their_mean_size": 0.0}, "PBEsol against r²SCAN": {"on_each_member's_sign": {"agree": 2, "disagree": 0}, "on_each_pair's_order": {"agree": 1, "disagree": 0}, "mean_difference": 0.13, "mean_absolute_difference_as_percent_of_the_mean_size": 0.0, "mean_absolute_difference_in_changes_between_members_as_percent_of_their_mean_size": 4.2}}}, {"quantity": "C 1s binding energy from the Fermi level, in eV", "methods_and_checks": ["Plane-wave PAW DFT in VASP 6.6.1, as the difference of total energies with and without a core hole, corrected on a surface for the hole's periodic images. Each functional takes the same structure, which r²SCAN+rVV10 in our DFT code relaxed, mostly from a learned potential's proposal. Each element's binding energies are tied to one measured line, so the functionals' agreement on their size shows little, and it's their changes between members that test them. The runs have a frozen core, and on our test molecules r²SCAN's 2p shifts of Al, Si, P and S were on average 6 to 7% larger than all-electron PySCF's, by up to 0.6 eV, and some metals' were off by as large a share or more. A small shift whose initial- and final-state parts nearly cancel can be off by a larger one. A member with unlike atoms of an element gives the sort that its note names. Unless the quantity names an element, that atom can be of another element from one member to the next, as the one that binds comes first. Outside metals each face has its own zero, its vacuum level, so a change of binding energy between faces includes that of their potentials, and spectra wouldn't show it as it stands. Members can differ in their site and coverage, and their own records have the known errors."], "members": [{"member": "Ti(OMe)4", "note": "1s of C in Ti(OMe)4, bonded to 3 H and O; its sort is unchecked against measurements", "r²SCAN": 286.27, "RPBE": 286.2, "PBEsol": 286.13}, {"member": "Ti(NMe2)4", "note": "1s of C in Ti(NMe2)4, bonded to 3 H and N; its own record has a doubt; its sort is unchecked against measurements. With a hole in every cell the work function is under 2 eV, so the species probably draws too many electrons.", "r²SCAN": 286.29, "RPBE": 286.18, "PBEsol": 286.18}, {"member": "Ti(OiPr)4", "note": "1s of C in Ti(OiPr)4, bonded to H, O and 2 C; its sort is unchecked against measurements", "r²SCAN": 286.73, "RPBE": 286.64, "PBEsol": 286.66}], "agreement": {"margin": 0.1, "all methods": {"on_each_member's_sign": {"agree": 3, "disagree": 0}, "on_each_pair's_order": {"agree": 2, "disagree": 0, "too_close_to_tell": 1}}, "RPBE against r²SCAN": {"on_each_member's_sign": {"agree": 3, "disagree": 0}, "on_each_pair's_order": {"agree": 2, "disagree": 0, "too_close_to_tell": 1}, "mean_difference": -0.09, "mean_absolute_difference_as_percent_of_the_mean_size": 0.0, "mean_absolute_difference_in_changes_between_members_as_percent_of_their_mean_size": 8.7}, "PBEsol against r²SCAN": {"on_each_member's_sign": {"agree": 3, "disagree": 0}, "on_each_pair's_order": {"agree": 2, "disagree": 0, "too_close_to_tell": 1}, "mean_difference": -0.107, "mean_absolute_difference_as_percent_of_the_mean_size": 0.0, "mean_absolute_difference_in_changes_between_members_as_percent_of_their_mean_size": 15.2}}}]}